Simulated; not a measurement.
{"step": "Si–F + H₂O → Si–OH + HF", "site": "a dangling bond on Si, backed by one Ge, one O and one Si", "place": "0.6 Å into the Si₀.₇₅Ge₀.₂₅ from interface 1, the upper (001) face of Si₀.₇₅Ge₀.₂₅ under SiO₂", "stack": "HfO₂/SiO₂ on Si₀.₇₅Ge₀.₂₅(001)", "series": ["water at one passivated site (at H102, a dangling bond on Si, backed by one Ge, one O and one Si) in a stack of HfO₂/SiO₂ on Si₀.₇₅Ge₀.₂₅(001), by the passivant", "the step X–F + H₂O → X–OH + HF (X is the site's own atom), at the dangling bonds in a stack of HfO₂/SiO₂ on Si₀.₇₅Ge₀.₂₅(001)", "X–F + H₂O → X–OH + HF (X is the site's own atom), at the dangling bond that H102 leaves in a stack of HfO₂/SiO₂ on Si(001), and in stacks of the same bonding, by the channel's share of Ge"], "model": "The clean cell has 289 atoms and is 10.9 × 10.9 Å in the plane. It repeats 16 Å of Si₀.₇₅Ge₀.₂₅, 6 Å of amorphous SiO₂, 10 Å of amorphous HfO₂ and 6 Å of amorphous SiO₂, with no vacuum. The cell is a periodic stack of 16 Å of Si₀.₇₅Ge₀.₂₅(001), at Si's r²SCAN lattice in the plane, and 10 Å of amorphous HfO₂, of about 9.5 g/cm³, with 6 Å of amorphous SiO₂ between them on each side. The alloy is ordered, and its outermost plane on each face is all Si. The channel's two faces have 24 Si–O and 4 Si–H bonds, and 2 Si–Si between their own atoms. The film has just enough oxygen to close every shell. The learned potentials NEP89 and PET-MAD melted the film and cooled it over about 160 ps, with restraints that kept the faces' chosen bonds, the layers and a small dipole, and kept it from crystallising. It was chosen from several such quenches for a clean gap and a weak field in the channel, in r²SCAN, as HfO₂/SiO₂ on Si(001), whose elements were then changed. r²SCAN made and undid 12 defects in it, to let it settle, and relaxed its atoms and its period. A real interface has many local structures, and this is only one model.", "method": "Plane-wave PAW DFT in our DFT code, with waves that fade out about a cutoff of 510 eV and end at 561, the one k-point (¼, ¼, ¼) and 0.01 eV of Gaussian smearing. A model of springs sketched routes for this step, with its possible partners and the sides from which they meet. PET-MAD and another learned potential followed those, and proposed 6 routes. The meta-GGA r²SCAN took a single point at each one's top, and relaxed the ends of the lowest 4, with all atoms free in a fixed lattice. It ran a climbing-image nudged elastic band of five inner images on 2 of them, and the one with about the lowest top is given, with a preference for the named bonds and for low ends. The screened hybrid HSE06 then relaxed that route's ends and band again. The values in the double range-separated hybrid HISS are single points on HSE06's structures. The values in r²SCAN+rVV10 and the GGA RPBE are single points on r²SCAN's structures. The periodic images of each stage's fitted dipole are removed by this study's own model of layered dielectrics. Every functional's start, top and end were solved with a search for lower electronic states. This is one step at one site of one model, and another mechanism can be lower. The energies have no vibrations, tunnelling or temperature.", "known_errors": "Against 10 measured activation energies of H₂'s reaction with dangling bonds and of the H's loss, with zero-point terms, HSE06 was 0.35 eV off on average (16% of their size). That missed our marks, but beat predicting no change between like cases. The others' mean misses were: HISS 0.36 eV (17%), r²SCAN 0.39 eV (18%). At the Si and Ge of a channel, its barriers counted from H₂ in the gas were on average 0.33 eV too low (21%), and its energies to free an H atom 0.48 eV too high (18%). Some of the measured barriers count from H₂ dissolved in the oxide, which could move that first error by 0.1 eV (6%) either way. Those are all in Si, SiGe, SiC or SiO₂, and no other material's, passivant's or step's energy was checked. In 162 cases drawn at random, a wider search from another seed found a top over 0.1 eV lower in r²SCAN for 11, by up to 1.05 eV (65% of its barrier). In 124 cases, VASP's r²SCAN barrier on the same structures differed by 0.01 eV on average (0.9%). A site alone was relaxed once from the clean stack's structure, with no search for lower forms. ", "notes": ["In HSE06 the molecule starts bonded to Hf140, 1.47 eV under the separated parts, so the barrier from the start includes freeing it from there.", "In HSE06 the path passes a well of at least 0.43 eV, so it is more than one step, and only one of its tops was climbed.", "In r²SCAN the path passes a well of at least 0.45 eV, so it is more than one step, and only one of its tops was climbed."], "conventions": "The reaction energy is the end's less the start's. Each is this route's own local minimum, with the reactants or the products side by side, and their lowest form can lie well under it. Atoms keep their numbers in the clean stack, but for added ones and the site's own H, which follow those, and z runs across the layers. Each near atom is given in one periodic image, so a bond may cross the cell's edge. An IAO charge is an atom's charge in our DFT code's intrinsic atomic orbitals.", "bonds_in_HSE06": {"broken": ["Si91–F290", "Hf140–O291", "O291–H293"], "formed": ["Si91–O291", "F290–H293"]}, "barrier_eV": {"HSE06": 3.26, "HISS": 3.43, "r²SCAN": 3.2, "r²SCAN+rVV10": 3.17, "RPBE": 3.19}, "reverse_barrier_eV": {"HSE06": 1.37, "HISS": 1.46, "r²SCAN": 1.33, "r²SCAN+rVV10": 1.31, "RPBE": 1.38}, "reaction_energy_eV": {"HSE06": 1.88, "HISS": 1.96, "r²SCAN": 1.87, "r²SCAN+rVV10": 1.86, "RPBE": 1.81}, "eV over the neutral passivated site alone and H₂O in the gas": {"start": {"HSE06": -1.47, "HISS": -1.59, "r²SCAN": -1.64, "r²SCAN+rVV10": -1.85, "RPBE": -0.98}, "top": {"HSE06": 1.79, "HISS": 1.83, "r²SCAN": 1.56, "r²SCAN+rVV10": 1.32, "RPBE": 2.21}, "end": {"HSE06": 0.42, "HISS": 0.37, "r²SCAN": 0.23, "r²SCAN+rVV10": 0.01, "RPBE": 0.83}}, "agreement_of_the_functionals": {"spread_of_the_barrier": "0.26 eV, or 8% of HSE06's barrier", "all_give_the_reaction_energy_one_sign": true}, "paths": {"HSE06": {"distance_along_it_angstrom": [0.0, 4.38, 8.25, 11.69, 14.05, 17.44, 20.99], "uncorrected_energy_eV": [0.0, 1.21, 1.92, 3.24, 2.33, 2.76, 1.86], "lengths_angstrom": {"Si91–F290": [1.6, 1.6, 1.6, 1.78, 3.04, 4.18, 6.33], "Si91–O291": [7.36, 5.58, 3.54, 1.88, 1.68, 1.64, 1.64], "Hf140–O291": [2.17, 3.77, 6.22, 7.58, 7.87, 7.86, 7.82], "F290–H293": [5.61, 3.7, 2.04, 1.83, 1.0, 0.97, 0.94], "O291–H293": [0.99, 0.96, 0.96, 0.97, 1.36, 3.43, 4.96]}}, "r²SCAN": {"distance_along_it_angstrom": [0.0, 4.06, 7.78, 11.26, 13.76, 16.99, 20.65], "uncorrected_energy_eV": [0.0, 1.22, 1.86, 3.19, 2.31, 2.75, 1.85], "lengths_angstrom": {"Si91–F290": [1.6, 1.61, 1.6, 1.8, 3.08, 4.07, 6.34], "Si91–O291": [7.35, 5.62, 3.59, 1.89, 1.68, 1.65, 1.64], "Hf140–O291": [2.17, 3.68, 6.14, 7.54, 7.87, 7.92, 7.81], "F290–H293": [5.6, 3.5, 2.01, 1.82, 1.01, 0.96, 0.94], "O291–H293": [1.0, 0.96, 0.96, 0.97, 1.34, 3.19, 4.94]}}}, "hydrogen's_vibrations_in_r²SCAN": {"moving_atoms_with_all_others_held": ["H293"], "harmonic_modes_per_cm": {"start": [827, 1303, 2998], "top": [658, 1148, 3530], "end": [633, 781, 3439]}, "note": "The top's unstable mode needs atoms that are held here, so it isn't among these, and the top's zero-point term keeps a mode too many.", "zero_point_energy_to_add_eV": {"barrier": {"H": 0.013, "D": 0.009}, "reverse_barrier": {"H": 0.03, "D": 0.021}, "reaction_energy": {"H": -0.017, "D": -0.012}}}, "rates": {"about": "Estimates as (kT/h) exp(−barrier/kT), with any zero-point term above, and with no entropy or tunnelling. They are for atoms that already lie as at that end, so the supply of a reactant isn't in them. A barrier under 0.15 eV has none, nor has a path with no top between its ends, or an end that is held or that lies over a dip. The isotope ratio is from the harmonic partition functions of the modes above. An error of 0.1 eV is a factor of 18 at 125 °C, and of 6 at 400 °C.", "forward at 125 °C": {"log10_per_second": {"HSE06": -28.5, "HISS": -30.7, "r²SCAN": -27.8, "r²SCAN+rVV10": -27.4, "RPBE": -27.6}, "spread_in_decades": 3.3, "rate_over_that_with_D_for_every_moving_H": 0.9}, "forward at 400 °C": {"log10_per_second": {"HSE06": -11.4, "HISS": -12.6, "r²SCAN": -10.9, "r²SCAN+rVV10": -10.7, "RPBE": -10.8}, "spread_in_decades": 1.9, "rate_over_that_with_D_for_every_moving_H": 0.9}, "reverse at 125 °C": {"log10_per_second": {"HSE06": -4.8, "HISS": -5.9, "r²SCAN": -4.3, "r²SCAN+rVV10": -4.0, "RPBE": -4.9}, "spread_in_decades": 1.9, "rate_over_that_with_D_for_every_moving_H": 0.8}, "reverse at 400 °C": {"log10_per_second": {"HSE06": 2.7, "HISS": 2.0, "r²SCAN": 3.0, "r²SCAN+rVV10": 3.1, "RPBE": 2.6}, "spread_in_decades": 1.1, "rate_over_that_with_D_for_every_moving_H": 0.9}}, "electrons_in_HSE06": {"gap of Si₀.₇₅Ge₀.₂₅, eV": 0.91, "start": {"iao_charges": {"F290": -0.54, "O291": -0.69, "H292": 0.44, "H293": 0.41, "Si91": 1.14}}, "top": {"iao_charges": {"F290": -0.6, "O291": -0.65, "H292": 0.39, "H293": 0.43, "Si91": 1.11}}, "end": {"iao_charges": {"F290": -0.52, "O291": -0.83, "H292": 0.4, "H293": 0.45, "Si91": 1.08}}}, "ends_in_HSE06": {"start": [{"atom": "F290", "bonds_angstrom": {"Si91": 1.601}}, {"atom": "O291", "bonds_angstrom": {"H292": 0.962, "H293": 0.994, "Hf140": 2.175}, "bond_angles_degrees": [110.1, 113.2, 113.5]}, {"atom": "H292", "bonds_angstrom": {"O291": 0.962}}, {"atom": "H293", "bonds_angstrom": {"O291": 0.994}}, {"atom": "Si91", "bonds_angstrom": {"F290": 1.601, "O97": 1.647, "Si88": 2.312, "Ge81": 2.328}, "bond_angles_degrees": [104.0, 107.0, 108.0, 108.5, 112.9, 116.5]}], "end": [{"atom": "F290", "bonds_angstrom": {"H293": 0.94}}, {"atom": "O291", "bonds_angstrom": {"H292": 0.96, "Si91": 1.638}, "bond_angles_degrees": [118.1]}, {"atom": "H292", "bonds_angstrom": {"O291": 0.96}}, {"atom": "H293", "bonds_angstrom": {"F290": 0.94}}, {"atom": "Si91", "bonds_angstrom": {"O291": 1.638, "O97": 1.659, "Si88": 2.305, "Ge81": 2.333}, "bond_angles_degrees": [102.4, 107.0, 107.3, 107.5, 116.2, 116.8]}]}, "near_atoms_in_HSE06_angstrom": {"start": {"H293": [3.73, 0.85, 2.64], "O291": [3.53, 1.82, 2.77], "H292": [3.86, 2.33, 2.03], "F290": [-0.83, -0.31, -0.42], "Si91": [-1.71, -1.03, -1.54], "O103": [0.76, 2.44, 0.16], "O205": [-1.4, 2.03, 1.7], "O129": [-2.59, -0.31, 1.52], "O101": [1.31, -2.94, -0.09], "O272": [-0.66, -2.26, 1.6], "Si275": [-0.46, 3.13, 1.01], "O97": [-2.78, -2.11, -0.92], "O106": [3.39, -0.82, 0.21], "Si175": [-2.83, 1.28, 1.7], "Si119": [0.84, -2.87, 1.45], "Ge81": [-0.16, -2.19, -2.83], "Si217": [-2.11, -1.72, 2.16], "O236": [2.1, -2.05, 2.11], "Si88": [-2.91, 0.62, -2.62], "O107": [-3.73, 1.83, 0.45], "O100": [-1.43, 4.01, 0.03], "Si160": [3.58, -1.63, 1.59], "Si94": [-3.9, -3.26, -1.36], "O169": [4.18, -0.69, 2.78], "Si89": [-1.19, 4.82, -1.38], "O105": [-4.42, -4.03, -0.01], "H104": [3.56, 4.58, 0.12], "O173": [2.42, 2.0, 5.53], "Si282": [4.63, -1.08, 4.33], "O139": [4.59, 0.39, 5.01], "Hf140": [4.19, 2.57, 4.7], "O201": [4.93, 3.94, 3.49], "O262": [-3.5, 4.95, 3.96], "O289": [-5.14, -4.68, 2.48], "Si138": [-5.08, 5.27, 3.78]}, "top, those over 0.1 Å from the start": {"H293": [0.0, 0.0, 0.0], "O291": [-0.42, -0.87, -0.06], "H292": [0.26, -1.58, -0.14], "F290": [-0.9, 0.85, -1.34], "Si91": [-1.59, -0.78, -1.52], "O129": [-2.5, -0.38, 1.53], "O101": [1.15, -2.88, -0.01], "O272": [-0.62, -2.45, 1.9], "O97": [-2.63, -1.99, -0.9], "Si119": [0.88, -3.0, 1.6], "Si217": [-2.07, -1.77, 2.28], "O236": [2.16, -2.16, 2.17], "Si88": [-3.03, 0.62, -2.68], "Si94": [-3.77, -3.11, -1.31], "O105": [-4.3, -3.9, 0.02], "O173": [2.42, 2.0, 5.41], "Hf140": [4.26, 2.57, 4.8], "O201": [4.95, 3.84, 3.47]}, "end, those over 0.1 Å from the start": {"H293": [-2.94, 4.24, 0.69], "O291": [-0.87, -0.11, -0.47], "H292": [-0.38, -0.57, 0.21], "F290": [-3.8, 4.38, 1.05], "O107": [-3.69, 1.71, 0.41], "O173": [2.41, 2.0, 5.38], "Hf140": [4.25, 2.58, 4.79], "O289": [-5.23, -4.64, 2.51]}}, "other_routes_in_r²SCAN": ["Its top lies 0.01 eV over the given one's, and in it O291–H293 doesn't change as named."], "run_times": ["r²SCAN relaxation in our DFT code (289 atoms): 197 s on 16 vCPUs (AMD EPYC).", "r²SCAN single point with a search for lower states in our DFT code, 2 runs (289 atoms): 242 to 576 s each on 32 vCPUs (AMD EPYC, AMD EPYC 9755).", "sketches of the reaction's routes from a model of springs: 6 s on 2 vCPUs (AMD EPYC).", "searches for saddles and their ends with a learned potential, and not DFT (292 atoms): 60 s on one shared H100.", "r²SCAN single point in our DFT code, 6 runs (292 atoms): 104 to 234 s each on 16 vCPUs (AMD EPYC, AMD EPYC 9755, Intel Xeon).", "r²SCAN relaxation of a reaction's end in our DFT code, 10 runs (289 to 292 atoms): 209 to 1,354 s each on 16 vCPUs (AMD EPYC, Intel Xeon).", "search of the reaction's routes with the learned potential PET-MAD (292 atoms): 660 s on 16 vCPUs (AMD EPYC).", "r²SCAN relaxation of a reaction's end in our DFT code (292 atoms): 18 s on one H100.", "r²SCAN elastic band in our DFT code, 2 runs (292 atoms): 122 to 233 s each on one H100.", "r²SCAN single point with a search for lower states in our DFT code, 3 runs (292 atoms): 25 to 29 s each on one H100.", "HSE06 relaxation in our DFT code (289 atoms): 642 s on 32 vCPUs (AMD EPYC).", "HSE06 single point with a search for lower states in our DFT code (289 atoms): 87 s on one H200.", "HSE06 relaxation of a reaction's end in our DFT code, 3 runs (289 to 292 atoms): 24 to 34 s each on one H100.", "HSE06 elastic band in our DFT code (292 atoms): 347 s on one H100.", "HSE06 single point with a search for lower states in our DFT code, 4 runs (289 to 292 atoms): 81 to 98 s each on one H100.", "HISS single point with a search for lower states in our DFT code, 5 runs (289 to 292 atoms): 98 to 141 s each on one H100.", "RPBE single point with a search for lower states in our DFT code, 3 runs (292 atoms): 14 to 18 s each on one H100.", "RPBE single point with a search for lower states in our DFT code, 2 runs (289 atoms): 91 to 218 s each on 32 vCPUs (AMD EPYC, Intel Xeon).", "r²SCAN+rVV10 single point with a search for lower states in our DFT code, 3 runs (292 atoms): 16 to 19 s each on one H100.", "r²SCAN+rVV10 single point with a search for lower states in our DFT code, 2 runs (289 atoms): 119 to 216 s each on 32 vCPUs (AMD EPYC, Intel Xeon).", "r²SCAN displacements of hydrogen in our DFT code, 3 runs (292 atoms): 297 to 729 s each on 16 vCPUs (AMD EPYC, Intel Xeon)."]}